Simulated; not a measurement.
{"formula": "CaIr2O6", "space_group": "Pnma", "property": "plasma frequency and Fermi velocity", "method": {"name": "r²SCAN", "program": "Our DFT code and BoltzTraP2 26.3.1", "known_error": "In our tests on 28 metals, its plasma frequencies missed the measured ones by 13% in the median and were mostly too high, most of all in the magnets Fe and FeSn, at 1.7 and 2.6 times the measured."}, "notes": ["BoltzTraP2 interpolated the bands from 602 irreducible k-points. The sums over the Fermi surface are at 300 K, without spin–orbit coupling. The plasma frequency is Drude's, unscreened. All electrons are taken to have one mean free path λ, which isn't calculated. Correlations that make electrons heavier are left out.", "These are the figures of the magnetic order that is given, and can change much with that order.", "The remaining notes are on the crystal's structure and ground state.", "Without a U, r²SCAN can turn an insulating oxide or halide with moments into a metal.", "The magnetic orders were compared without spin–orbit coupling, which is strong on Ir, and can change which is lowest.", "r²SCAN can give a metal moments that are too large, or that the real one lacks, and can choose the wrong order."], "caution": "Some of these results are doubtful; see the notes after them.", "structure": {"cell": {"a": 10.926, "b": 7.276, "c": 5.285}, "sites": [["Ca", "4c", 0.0454, 0.25, 0.0398], ["Ir", "8d", 0.1386, 0.5013, 0.5593], ["O", "4c", 0.1461, 0.25, 0.4345], ["O", "4c", 0.3738, 0.25, 0.1861], ["O", "8d", 0.0237, 0.5428, 0.2731], ["O", "8d", 0.2143, 0.0653, 0.8777]], "relaxed_in": "r²SCAN", "starting_structure": "a guess, made by putting other elements into another crystal's structure, and relaxing or resizing it with learned potentials"}, "values": {"plasma_frequency_eV": 0.55, "rms_fermi_velocity_1e5_m_per_s": 0.9, "resistivity_times_mean_free_path_1e-16_ohm_m2": 169, "lowest_plasma_frequency_eV": 0.3, "highest_plasma_frequency_eV": 0.8, "resistivity_times_mean_free_path_along_best_axis_1e-16_ohm_m2": 89.3, "resistivity_times_mean_free_path_along_worst_axis_1e-16_ohm_m2": 441}, "ground_state": {"method": "r²SCAN", "program": "our DFT code", "energy_above_hull_meV_per_atom": 4, "magnetic_order": "antiferromagnetic"}, "notes_on_the_results": {"notes": ["The plasma frequency is 0.80 eV along b, 0.42 along a and 0.30 along c, with a root mean square of 0.55. On their own k-mesh, these sums have 0.17 states per eV and atom at the Fermi level.", "The resistivity times λ is 89.3 × 10⁻¹⁶ Ω m² along b, 235 along a and 441 along c, with a harmonic mean of 169.", "In this method it has few carriers, whose number rests on a slight overlap of the bands, so these figures are only rough.", "The remaining notes are on the crystal's structure and ground state.", "An estimate puts this formula's other structure higher. It rests on a stored DFT result in VASP's r²SCAN, shifted by a fit to the scale of our DFT code's r²SCAN. Only the shift depends on a structure that a learned potential relaxed.", "Spin–orbit coupling takes the ground state's density of states at the Fermi level from 0.28 to 0.50 per eV per atom.", "By the formula's charges, its Ir has four 5d electrons, and in an octahedron spin–orbit coupling usually leaves such an ion with no moment (J = 0). So the real crystal may well have no moments on Ir, and no order of them. In our tests K₂OsBr₆ and Ba₂YIrO₆ kept their moments even with the coupling, though both are really non-magnetic (Warzanowski et al., doi:10.1103/PhysRevB.108.125120, 2023; and Hammerath et al., arXiv:1707.06027, 2017).", "Spin–orbit coupling takes the ground state's largest spin moment from 0.58 to 0.34 μB."]}, "run_times": {"this_property": ["Our DFT code, r²SCAN single point with band energies, 8 runs (36 atoms, 240 k-points, spin-polarised): from 2.7 min (bands at 42 k-points) to 5.2 min (bands at 320 k-points) on 16 vCPUs (AMD EPYC), summing to 34 min.", "BoltzTraP2, band interpolation and Boltzmann transport, 4 runs (36 atoms, 26 bands): from 4 s (42 irreducible k-points) to 6 s (602 irreducible k-points) on 4 vCPUs (Intel Xeon), summing to 18 s.", "Together these used 9.1 vCPU-hours."]}}